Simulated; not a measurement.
{"formula": "CoGe2F6", "space_group": "C2/c", "property": "refractive index and optical absorption", "method": {"name": "r²SCAN+U by independent particles, moved to HSE06's gap, without excitons, local fields, phonons or spin–orbit coupling", "program": "dft", "known_error": "We have no test on magnets, and in our tests on 54 other crystals with direct gaps over 1.2 eV, it missed the refractive index measured below the gap by 3% on average."}, "notes": ["In a magnet one shift for all transitions is crude, and those within an ion's own shell, which colour many such crystals, are missing.", "The onsets share the error of HSE06's gap. In our tests on 44 magnetic insulators of 3d metals, HSE06 missed the measured gap, mostly an edge of absorption, by 0.7 eV on average, and was usually too wide.", "Coordinates of k are in the reciprocal axes of the conventional cell.", "The remaining notes are on the crystal's structure and ground state.", "In our tests on five chlorides and bromides, the gap in r²SCAN with a U was up to 1.5 eV too narrow. We have tested no fluoride, whose gap may be several eV too narrow.", "r²SCAN+U can choose the wrong magnetic order, or give one to a crystal that really has none."], "caution": "The crystal's structure or ground state is in some doubt; see the notes after the results.", "values": {"refractive_index_at_long_wavelengths": 1.65, "electronic_permittivity": 2.72, "refractive_index_at_589_nm": 1.68, "refractive_index_at_589_nm_by_polarisation": {"at 13° from c": 1.65, "along b": 1.67, "at 28° from a": 1.71}, "birefringence_at_long_wavelengths": 0.047, "birefringence_at_589_nm": 0.056, "abbe_number": 35, "onset_of_direct_absorption_at_1_per_μm_eV": 5.19, "onset_above_band_gap_eV": 0.16, "onset_of_direct_absorption_at_10_per_μm_eV": 5.9, "direct_absorption_at_589_nm_per_μm": 0, "efficiency_of_an_ideal_solar_cell_0.5_μm_thick_by_direct_absorption_percent": 0.0}, "structure": {"cell": {"a": 9.169, "b": 11.004, "c": 5.476, "beta": 105.49}, "sites": [["Co", "4e", 0, 0.0704, 0.25], ["Ge", "8f", 0.1526, 0.3711, 0.141], ["F", "8f", 0.1074, 0.3701, 0.4518], ["F", "8f", 0.1188, 0.0658, 0.6206], ["F", "8f", 0.1381, 0.2007, 0.1487]], "relaxed_in": "r²SCAN+U (U = 2.3 eV on Co)", "starting_structure": "a calculated one from the Alexandria database"}, "ground_state": {"method": "r²SCAN+U", "program": "dft", "energy_above_hull_meV_per_atom": 113, "magnetic_order": "ferromagnetic", "kind_of_order_is_decided_in_this_method": false}, "notes_on_the_results": {"notes": ["Every transition is moved up by 1.15 eV, which makes the least direct gap 5.04 eV, as in HSE06. That is also its band gap, to within 0.02 eV.", "The transition across r²SCAN+U's least direct gap, at a point near k = (0.6, 0, 0.19), is weak: its Kane energy 2|p|²/m is 0.02 eV, as a mean over polarisations. The first transition at that point whose mean Kane energy is 1 eV or more lies 1.57 eV higher.", "Some polarisation reaches 1 per μm at 5.15 eV, and at 5.67 eV all of them do, a spread of 0.52 eV. The first polarisation lies at 29° from a and the last at 21° from c, 82° apart. In between, the strongest absorption falls back to 0.96 per μm, at 5.42 eV.", "Up to 12 eV, the mean ε₂, smoothed, has peaks of 2.8 at 6.6 eV, 2.7 at 7.9 eV and 2.7 at 9.8 eV.", "The remaining notes are on the crystal's structure and ground state.", "The magnetic order is undecided, since the lowest states are too close to rank with confidence."]}, "run_times": {"this_property": ["HSE06 single point with band energies (18 atoms, 24 k-points, bands at 5 k-points, spin-polarised): 70 s on 16 vCPUs (AMD EPYC).", "r²SCAN+U single point with independent-particle optics, 2 runs (18 atoms, 160 k-points, spin-polarised): 58 s (1 k-point for the optics, 43 empty bands) and 14 min (67 empty bands) on 16 vCPUs (AMD EPYC).", "Together these used 4.4 vCPU-hours."]}}